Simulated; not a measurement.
{"formula": "(VO)2(SeO3)2·5H2O", "space_group": "C2/c", "property": "band gap and magnetic moments under pressure", "method": {"name": "r²SCAN+U+rVV10 (U = 1 eV on V), from cells of slightly less and more volume with the shape and atoms relaxed, at 0 K", "program": "dft", "known_error": "In our tests of r²SCAN on nine mostly stiff crystals without moments, the gap's dE/d ln V was on average 1.0 eV from the measured one and its dE/dP 7 meV per GPa, though a soft crystal's error per GPa can be many times that, and those tests say nothing of a magnet's slopes."}, "notes": ["Its molecules, chains or layers are only weakly bound to one another, so the modulus, and any slope per GPa, is rough.", "The remaining notes are on the crystal's structure and ground state.", "r²SCAN+U+rVV10 can choose the wrong magnetic order, or give one to a crystal that really has none.", "A U can give moments to a compound with one d electron that really has none, as it does the metal SrVO₃, and VO₂, whose ions really pair."], "caution": "Some of these results are doubtful; see the notes after them.", "values": {"gap_slope_with_pressure_meV_per_GPa": -30.7, "gap_slope_with_log_volume_eV": 1.12, "least_direct_gap_slope_with_log_volume_eV": 0.87, "log_moment_slope_with_log_volume": 0.16, "hydrostatic_bulk_modulus_GPa": 36.6}, "structure": {"cell": {"a": 18.486, "b": 6.236, "c": 10.374, "beta": 115.77}, "sites": [["V", "8f", 0.1359, 0.1972, 0.1031], ["H", "8f", 0.0157, 0.3369, 0.8765], ["H", "8f", 0.0285, 0.1891, 0.5536], ["H", "8f", 0.0453, 0.3926, 0.2631], ["H", "8f", 0.1357, 0.0177, 0.8495], ["H", "8f", 0.1882, 0.2261, 0.8767], ["Se", "8f", 0.2004, 0.2912, 0.6093], ["O", "4e", 0, 0.4862, 0.25], ["O", "8f", 0.0232, 0.2138, 0.9423], ["O", "8f", 0.1177, 0.232, 0.2413], ["O", "8f", 0.1239, 0.1205, 0.5924], ["O", "8f", 0.1435, 0.4895, 0.0422], ["O", "8f", 0.1652, 0.1253, 0.9214], ["O", "8f", 0.2442, 0.342, 0.7907]], "relaxed_in": "r²SCAN+U+rVV10 (U = 1 eV on V)", "starting_structure": "a measured one from the Crystallography Open Database"}, "ground_state": {"method": "r²SCAN+U+rVV10", "program": "dft", "energy_above_hull_meV_per_atom": 0, "band_gap_eV": 2.21, "magnetic_order": "antiferromagnetic"}, "notes_on_the_results": {"notes": ["With 2% less and more volume (steps of 0.02 in ln V), and the shape and atoms relaxed, in the same magnetic order, the pressure changes by +0.78 and −0.69 GPa, which is a bulk modulus of 36.6 GPa. Each 1% of volume changes a by 0.24%, b by 0.18% and c by 0.55%, and the angles too.", "The r²SCAN+U+rVV10 gap changes by −23 meV when squeezed and by +22 meV when stretched, so dE/d ln V is 1.12 eV and dE/dP is −30.7 meV per GPa.", "The least direct gap changes by −18 meV when squeezed and by +17 meV when stretched, so its dE/d ln V is 0.87 eV and its dE/dP is −23.7 meV per GPa.", "The integral of the spin density's size, which is 0.10 μB per atom, changes by −0.33% when squeezed and by +0.32% when stretched, so d ln m/d ln V is 0.16.", "A slope of under 1 eV in the volume is within the method's error, so even its sign is unsure."]}, "run_times": {"this_property": ["r²SCAN+U+rVV10 relaxation in a fixed cell, 9 runs (54 atoms, 72 k-points, spin-polarised): from 82 s (3 steps) to 13 min (8 steps) on 16 vCPUs, summing to 31 min.", "r²SCAN+U+rVV10 single point with band energies, 3 runs (54 atoms, 72 k-points, spin-polarised): from 54 s (bands at 42 k-points) to 89 s (bands at 81 k-points) on 16 vCPUs (AMD EPYC), summing to 3.8 min.", "Together these used 9.3 vCPU-hours."]}}